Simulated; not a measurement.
{"formula": "Ga2(HPO3)3", "space_group": "P6_3/m", "property": "large polarons", "method": {"name": "r²SCAN, by Fröhlich's model and Feynman's solution of it, from the band masses, the Born charges and the vibrations at Γ", "program": "dft", "known_error": "In our tests on six simple semiconductors and halides, the electrons' coupling lay within 20% of the value that follows from measurements in five (listed by Devreese, arXiv:cond-mat/0004497) and was half of it in CuCl (whose measured phonon we took from memory), and holes, edges of d or f bands and compounds of Pb, Bi or Po weren't tested."}, "notes": ["Masses are in electron masses, at the polar phonons' energy from each band edge, and α is the Fröhlich coupling. The model leaves out short-range forces, which can trap a carrier whatever its α.", "Here k is in the reciprocal vectors of the cell that is given.", "The remaining notes are on the crystal's structure and ground state.", "The gap in r²SCAN is typically 20 to 30% too narrow, by our tests."], "caution": "Some of these results are doubtful; see the notes after them.", "structure": {"cell": {"a": 7.942, "c": 7.253}, "sites": [["Ga", "4f", "1/3", "2/3", 0.0504], ["H", "6h", 0.0262, 0.1829, 0.25], ["P", "6h", 0.3568, 0.0475, 0.25], ["O", "6h", 0.1297, 0.5188, 0.25], ["O", "12i", 0.1642, 0.7317, 0.5739]], "relaxed_in": "r²SCAN", "starting_structure": "a measured one from the Crystallography Open Database"}, "values": {"electron_frohlich_coupling": 2.83, "electron_polaron_binding_meV": 200, "electron_polaron_mass_m_e": 1.5, "hole_frohlich_coupling": 11.1, "hole_polaron_binding_meV": null, "hole_polaron_mass_m_e": null, "mean_longitudinal_polar_phonon_meV": 68}, "ground_state": {"method": "r²SCAN", "program": "dft", "energy_above_hull_meV_per_atom": 0, "magnetic_order": "none"}, "notes_on_the_results": {"notes": ["ε∞ is 2.66 and ε₀ is 5.96, and 1/ε∞ − 1/ε₀, as a mean over directions, is 0.207. The longitudinal polar modes that screen most lie between 33 and 154 meV. One mean stands for them only roughly.", "Electrons, at Γ: the conductivity mass is 0.84, and α uses ⟨√m⟩² = 0.85. Summed over the polar modes, α is 2.83, and with a mean phonon of 68 meV the length √(ħ/2mω) is 8.1 Å. The polaron is bound by 200 meV, and its mass is 1.5.", "Holes, at a point near k = (0.11, 0.28, 0): the conductivity mass is 7.0, and α uses ⟨√m⟩² = 13. Summed over the polar modes, α is 11.08, and with a mean phonon of 68 meV the length √(ħ/2mω) is 2.0 Å. The polaron is bound by 1090 meV, and its mass is 14000. With the band's anisotropy, the coupling is taken to add to the polaron's mass as α = 18.60 would in a round band. By direction and band, the masses run from about 2.4 to 110 or more, so one mass stands for them only roughly. The polaron's binding and mass count as no value, since so strongly coupled a carrier may well trap itself and hop, which a large polaron's model doesn't describe. At Γ the valence bands are within 0.02 eV of this edge, which a parabola with that conductivity mass wouldn't be, so the holes' values are rough."]}, "run_times": {"this_property": ["r²SCAN DFPT Γ-point phonons, permittivity and Born charges with their ground state (34 atoms, 36 k-points, further k-points of its own for the field's response): 75 s on 16 vCPUs (Intel Xeon).", "r²SCAN single point with band energies, 2 runs (34 atoms, 36 k-points): 13 s (bands at 49 k-points) and 19 s (bands at 197 k-points) on 16 vCPUs (Intel Xeon).", "r²SCAN single point with band energies (34 atoms, 36 k-points, bands at 1 k-point): 16 s on 4 vCPUs (Intel Xeon).", "Together these used 30 vCPU-minutes."]}}